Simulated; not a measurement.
{"subject": "A step of wet etching: the Si–N bond of Si(OSiH₃)₂(NH₂)–NHSiH₃, attacked in water by two HF, with 3 further water molecules", "context": "The cluster is a free molecule that stands for one site of silicon oxynitride, with no lattice to hold it. The etchant is met in concentrated HF. Clusters and etchants are crossed systematically, so this needn't be a workable etch, and one step's rate isn't a film's etch rate.", "cluster_smiles": "N[Si:1](O[SiH3])(O[SiH3])[NH:2][SiH3]", "etchant_smiles": "[FH:3].F", "numbered_atoms": "1 is the centre, 2 leaves it, and 3 or an atom like it attacks. Protons on N, O, S and halogens are free to move, so the names are of the starting forms.", "total_charge": 0, "method": {"search": "A learned potential (OrbMol-v2), with a correction for the solvent that we fitted to DFT, searched at random for the complexes, intermediates and saddles, with protons passing directly or by way of the other molecules. It kept only paths on which the named etchant breaks the named bond, though a water may bind the centre too, and which leave the cluster's other bonds whole. So an attack by another of the molecules, on another bond or on a capping group may be faster. Most of that search ran on a quicker network that we taught to copy the potential, which then refined the lowest. All structures are closed shells, so no path by way of radicals, or of the solid's own electrons and holes, was searched.", "structures_and_vibrations": "B3LYP-D4 in PySCF, in a C-PCM continuum of water with SMD's radii (but at least 2 Å for metals), then converged the lowest candidates, followed each saddle downhill to both its ends by relaxations in short steps, and gave the vibrations, by differences of its forces. Its basis is def2-SVP on H to F, and def2-TZVP on heavier atoms without the main groups' f functions, with diffuse functions on N, chalcogens and halogens. Every structure, vibration and energy here is from DFT or beyond. ", "energies": "Final energies are single points by PySCF, in the def2-TZVPD basis with density fitting, in SMD's continuum of water at 25 °C, with SMD18's radii for Br and I and at least 2 Å for each metal. Elements past Kr have def2's scalar-relativistic core potentials, and there is no other relativity, no spin–orbit coupling and no counterpoise correction. The second continuum is C-PCM, with 1.2 times the van der Waals radii (1.32 Å for H, and at least 2.4 Å for metals) and no surface tensions. The values in a vacuum are on the same structures. There most ions with two or more negative charges don't bind their last electrons, which only the basis holds in. CCSD(T) is a composite estimate of its basis limit in a vacuum, with ωB97M-V's solvation energy added: Hartree–Fock in quadruple zeta, MP2's correlation extrapolated from triple and quadruple zeta (both by PySCF), and Psi4's DLPNO-CCSD(T) less its local MP2 in triple zeta, with its normal cut-offs, but for a tight one on pairs and looser ones on triples. The bases are jun-cc-pV(n+d)Z for H, B to F and Al to Cl, cc-pwCVnZ for the d block, and aug-cc-pwCVnZ less its highest diffuse shell for the heavier p block, with core potentials from Cu on. The d block's outer cores and the heavier p block's d shells are correlated, and other cores are frozen. On 14 small reactions of ours, the local approximation was 0.014 eV (0.6% of their mean size) from canonical CCSD(T) on average, and at most 0.04 eV (3%), and bound every complex a little too weakly.", "charges_and_bond_orders": "Charges, Wiberg's bond orders (both in intrinsic atomic orbitals) and frontier levels are ωB97M-V's in SMD. Atoms are numbered by their lines in that point's own structure, and angles are in degrees.", "free_energies": "A free energy adds to each method's energy the zero-point and thermal terms of a rigid rotor and harmonic oscillator, with Grimme's free-rotor entropy for soft modes, at 1 mol/L. Each state is the lowest arrangement that was found for it, with no symmetry number or entropy of conformers, so values are for one bond. Changes of conformer and of hydrogen bonds, the moves of protons away from an intermediate's centre or within the reactants' and products' complexes, and a metal's uptake of water are all taken to be fast.", "barriers_and_rates": "The barrier is the largest rise in free energy along the path, from the separate reactants, their complex, or any intermediate that is reached before that rise's top. B3LYP-D4, with estimated thermal terms, judges which minima off the path are so reached. But where such a minimum seemed deep enough to raise the barrier, and its way in lay within about 30 kJ/mol of that top, ωB97M-V at 25 °C settles it for all methods. Every method's barrier is along the path that is lowest by ωB97M-V, which needn't be its own lowest. Rates are Eyring's, with no tunnelling or recrossing. The continuum is that of pure water at 25 °C at every temperature, which is a rough stand-in for a hot or concentrated bath, and its own entropy is counted in the energy. Bringing molecules together costs a gas's entropy here, so a barrier from the separate reactants probably grows too fast with temperature, by roughly 15 kJ/mol in 100 K, and these rates give no reliable activation energy."}, "known_errors": "These calculations missed their check against measurements, in every method. On 31 measured rates of molecules in water, ωB97M-V's barriers are 13 kJ/mol (17%) off on average, which is over a hundredfold in rate. It orders 49 of 53 clearly different pairs of molecules' rates rightly, but its differences are about as far off as the measured ones are large. Against 19 etch rates of Si, Ge and their compounds, each taken as one site's barrier, it's 27 kJ/mol (30%) off, and orders only 16 of 21 clear pairs rightly, so it doesn't predict selectivities. Its 22 activation energies are 30 kJ/mol (51%) too low on average. No molecule tested an oxidation, fluoride's attack on Si, or any bond of Si or Ge but Si–O, and nothing tested HfO₂, ZrO₂, a low-k film or any III–V compound but AlN. For Si–N bonds, ωB97M-V's barriers are 38 kJ/mol (40%) too low on average against six etch rates of silicon nitride, and they wrongly make it faster than silica in dilute HF. In our own tests, three new searches in place of the one, with an earlier and less thorough way of following them up, moved 102 barriers by 4 kJ/mol (6%) on average, 13 of them by over 10, and by at most 26. Converging and vibrating the structures again in a triple-zeta basis on every atom moved 21 smaller cases' barriers by 1.2 kJ/mol (1.4%) on average, and by at most 4. The forces leave out the grid's response. Adding it, on a finer grid, moved 34 structures' free energies by 0.3 kJ/mol on average (0.4% of a typical barrier), and by at most 3.", "separate_reactants": {"about": "The zero of every level is the cluster alone at 1 mol/L, and the etchant together with its waters at 1 mol/L, each in the continuum. That leaves out the coming together of HF and HF from a dilute bath, whose free energy is +4 kJ/mol by ωB97M-V at 1 mol/L, from three waters round each.", "cluster": {"centre": "Si2", "centre's_charge": 1.84, "centre's_neighbours": [{"atoms": "Si2–N3", "group": "NH(Si), which leaves", "length_ang": 1.706, "bond_order": 0.78, "charge": -1.2, "hydrogen_bonds_accepted": 0}, {"atoms": "Si2–N1", "group": "NH₂", "length_ang": 1.695, "bond_order": 0.85, "charge": -1.05, "hydrogen_bonds_accepted": 0, "angle_from_the_leaving_atom": 111}, {"atoms": "Si2–O5", "group": "O(Si)", "length_ang": 1.646, "bond_order": 0.68, "charge": -1.02, "hydrogen_bonds_accepted": 0, "angle_from_the_leaving_atom": 103}, {"atoms": "Si2–O7", "group": "O(Si)", "length_ang": 1.642, "bond_order": 0.7, "charge": -1.02, "hydrogen_bonds_accepted": 0, "angle_from_the_leaving_atom": 114}], "highest_filled_eV": -9.885, "lowest_empty_eV": 0.832}, "etchant_with_its_waters": {"molecules": "2 HF + 3 H₂O", "highest_filled_eV": -11.835}}, "mechanism": "associative: the centre takes a new group, and the bond breaks afterwards", "lowest_path_found": [{"point": "the reactants' complex", "molecules": "Si₄H₁₃N₂O₂⁺ + HF₂⁻ + 3 H₂O", "free_energy_at_25_C_kJ_per_mol": {"ωB97M-V": 3.5, "PBE0-D3(BJ)": -0.4, "r²SCAN-D4": 0.2, "LC-ωPBE-D3(BJ)": 1.5, "ωB97M-V in C-PCM": 9.9}, "energy_without_thermal_terms_by_ωB97M-V_kJ_per_mol": -62.3, "centre": "Si2", "centre's_charge": 1.89, "centre's_neighbours": [{"atoms": "Si2–N7", "group": "NH(Si), which leaves", "length_ang": 1.681, "bond_order": 0.84, "charge": -1.21, "hydrogen_bonds_accepted": 0}, {"atoms": "Si2–N1", "group": "NH₃", "length_ang": 1.808, "bond_order": 0.57, "charge": -0.82, "hydrogen_bonds_accepted": 0, "angle_from_the_leaving_atom": 110}, {"atoms": "Si2–O3", "group": "O(Si)", "length_ang": 1.611, "bond_order": 0.77, "charge": -1.0, "hydrogen_bonds_accepted": 0, "angle_from_the_leaving_atom": 110}, {"atoms": "Si2–O5", "group": "O(Si)", "length_ang": 1.612, "bond_order": 0.77, "charge": -1.0, "hydrogen_bonds_accepted": 0, "angle_from_the_leaving_atom": 115}]}, {"point": "saddle 1", "what": "Between the two ends of its descents, Si2–F10 forms and H27 moves from F10 to F9.", "unstable_mode_per_cm": "135i", "that_mode_mostly_changes": ["Si2–F10", "F10–H27"], "free_energy_at_25_C_kJ_per_mol": {"ωB97M-V": 8.2, "PBE0-D3(BJ)": 15.0, "r²SCAN-D4": 7.4, "LC-ωPBE-D3(BJ)": 13.3, "ωB97M-V in C-PCM": 14.0}, "energy_without_thermal_terms_by_ωB97M-V_kJ_per_mol": -62.2, "centre": "Si2", "centre's_charge": 1.85, "centre's_neighbours": [{"atoms": "Si2–N7", "group": "NH(Si), which leaves", "length_ang": 1.695, "bond_order": 0.83, "charge": -1.18, "hydrogen_bonds_accepted": 0}, {"atoms": "Si2–N1", "group": "NH₃", "length_ang": 1.823, "bond_order": 0.57, "charge": -0.8, "hydrogen_bonds_accepted": 0, "angle_from_the_leaving_atom": 117}, {"atoms": "Si2–O3", "group": "O(Si)", "length_ang": 1.661, "bond_order": 0.66, "charge": -1.02, "hydrogen_bonds_accepted": 0, "angle_from_the_leaving_atom": 99}, {"atoms": "Si2–O5", "group": "O(Si)", "length_ang": 1.627, "bond_order": 0.74, "charge": -1.0, "hydrogen_bonds_accepted": 0, "angle_from_the_leaving_atom": 124}, {"atoms": "Si2–F10", "group": "F", "length_ang": 2.238, "bond_order": 0.18, "charge": -0.59, "hydrogen_bonds_accepted": 1, "angle_from_the_leaving_atom": 81}], "other_changing_bonds": [{"atoms": "F9–H27", "length_ang": 1.08, "bond_order": 0.47}, {"atoms": "F10–H27", "length_ang": 1.215, "bond_order": 0.34}]}, {"point": "intermediate 1", "what": "an adduct", "molecules": "Si₄H₁₃N₂O₂F + HF + 3 H₂O", "free_energy_at_25_C_kJ_per_mol": {"ωB97M-V": -30.8, "PBE0-D3(BJ)": -24.5, "r²SCAN-D4": -36.1, "LC-ωPBE-D3(BJ)": -26.2, "ωB97M-V in C-PCM": -21.4}, "energy_without_thermal_terms_by_ωB97M-V_kJ_per_mol": -121.0, "centre": "Si2", "centre's_charge": 1.84, "centre's_neighbours": [{"atoms": "Si2–N7", "group": "NH(Si), which leaves", "length_ang": 1.738, "bond_order": 0.75, "charge": -1.17, "hydrogen_bonds_accepted": 1}, {"atoms": "Si2–N1", "group": "NH₃", "length_ang": 1.957, "bond_order": 0.45, "charge": -0.76, "hydrogen_bonds_accepted": 0, "angle_from_the_leaving_atom": 91}, {"atoms": "Si2–O3", "group": "O(Si)", "length_ang": 1.674, "bond_order": 0.67, "charge": -1.0, "hydrogen_bonds_accepted": 1, "angle_from_the_leaving_atom": 121}, {"atoms": "Si2–O5", "group": "O(Si)", "length_ang": 1.659, "bond_order": 0.69, "charge": -1.02, "hydrogen_bonds_accepted": 0, "angle_from_the_leaving_atom": 122}, {"atoms": "Si2–F9", "group": "F", "length_ang": 1.732, "bond_order": 0.47, "charge": -0.61, "hydrogen_bonds_accepted": 0, "angle_from_the_leaving_atom": 90}]}, {"point": "saddle 2", "what": "Between the two ends of its descents, H26 moves from O13 to N7 and H32 moves from F10 to O13.", "unstable_mode_per_cm": "969i", "that_mode_mostly_changes": ["N7–H26", "O13–H26"], "free_energy_at_25_C_kJ_per_mol": {"ωB97M-V": -8.7, "PBE0-D3(BJ)": -10.8, "r²SCAN-D4": -22.5, "LC-ωPBE-D3(BJ)": -10.9, "ωB97M-V in C-PCM": -1.1}, "energy_without_thermal_terms_by_ωB97M-V_kJ_per_mol": -84.8, "centre": "Si2", "centre's_charge": 1.86, "centre's_neighbours": [{"atoms": "Si2–N7", "group": "NH(Si), which leaves", "length_ang": 1.786, "bond_order": 0.64, "charge": -1.09, "hydrogen_bonds_accepted": 1}, {"atoms": "Si2–N1", "group": "NH₃", "length_ang": 1.946, "bond_order": 0.46, "charge": -0.77, "hydrogen_bonds_accepted": 0, "angle_from_the_leaving_atom": 90}, {"atoms": "Si2–O3", "group": "O(Si)", "length_ang": 1.654, "bond_order": 0.7, "charge": -1.01, "hydrogen_bonds_accepted": 0, "angle_from_the_leaving_atom": 119}, {"atoms": "Si2–O5", "group": "O(Si)", "length_ang": 1.651, "bond_order": 0.71, "charge": -1.01, "hydrogen_bonds_accepted": 0, "angle_from_the_leaving_atom": 120}, {"atoms": "Si2–F9", "group": "F", "length_ang": 1.726, "bond_order": 0.48, "charge": -0.61, "hydrogen_bonds_accepted": 0, "angle_from_the_leaving_atom": 90}], "other_changing_bonds": [{"atoms": "N7–H26", "length_ang": 1.334, "bond_order": 0.39}, {"atoms": "F10–H32", "length_ang": 1.349, "bond_order": 0.25}, {"atoms": "O13–H26", "length_ang": 1.191, "bond_order": 0.45}, {"atoms": "O13–H32", "length_ang": 1.065, "bond_order": 0.59}]}, {"point": "intermediate 2", "what": "an adduct", "molecules": "Si₄H₁₄N₂O₂F⁺ + F⁻ + 3 H₂O", "free_energy_at_25_C_kJ_per_mol": {"ωB97M-V": -16.8, "PBE0-D3(BJ)": -14.3, "r²SCAN-D4": -22.3, "LC-ωPBE-D3(BJ)": -17.1, "ωB97M-V in C-PCM": -10.3}, "energy_without_thermal_terms_by_ωB97M-V_kJ_per_mol": -103.6, "centre": "Si2", "centre's_charge": 1.87, "centre's_neighbours": [{"atoms": "Si2–N7", "group": "NH₂(Si), which leaves", "length_ang": 1.839, "bond_order": 0.56, "charge": -0.98, "hydrogen_bonds_accepted": 0}, {"atoms": "Si2–N1", "group": "NH₃", "length_ang": 1.921, "bond_order": 0.48, "charge": -0.78, "hydrogen_bonds_accepted": 0, "angle_from_the_leaving_atom": 89}, {"atoms": "Si2–O3", "group": "O(Si)", "length_ang": 1.645, "bond_order": 0.72, "charge": -1.01, "hydrogen_bonds_accepted": 0, "angle_from_the_leaving_atom": 118}, {"atoms": "Si2–O5", "group": "O(Si)", "length_ang": 1.644, "bond_order": 0.73, "charge": -1.01, "hydrogen_bonds_accepted": 0, "angle_from_the_leaving_atom": 118}, {"atoms": "Si2–F9", "group": "F", "length_ang": 1.719, "bond_order": 0.48, "charge": -0.6, "hydrogen_bonds_accepted": 0, "angle_from_the_leaving_atom": 88}]}, {"point": "saddle 3", "what": "Between the two ends of its descents, Si2–F10 forms.", "unstable_mode_per_cm": "63i", "that_mode_mostly_changes": ["Si2–F10"], "free_energy_at_25_C_kJ_per_mol": {"ωB97M-V": -20.5, "PBE0-D3(BJ)": -7.4, "r²SCAN-D4": -21.5, "LC-ωPBE-D3(BJ)": -18.7, "ωB97M-V in C-PCM": -4.8}, "energy_without_thermal_terms_by_ωB97M-V_kJ_per_mol": -104.7, "note": "By ωB97M-V, with the thermal terms, it lies under a neighbouring minimum, and so is no barrier from that side.", "centre": "Si2", "centre's_charge": 1.88, "centre's_neighbours": [{"atoms": "Si2–N7", "group": "NH₂(Si), which leaves", "length_ang": 1.927, "bond_order": 0.48, "charge": -0.94, "hydrogen_bonds_accepted": 0}, {"atoms": "Si2–N1", "group": "NH₃", "length_ang": 1.912, "bond_order": 0.49, "charge": -0.75, "hydrogen_bonds_accepted": 0, "angle_from_the_leaving_atom": 165}, {"atoms": "Si2–O3", "group": "O(Si)", "length_ang": 1.655, "bond_order": 0.67, "charge": -1.01, "hydrogen_bonds_accepted": 0, "angle_from_the_leaving_atom": 89}, {"atoms": "Si2–O5", "group": "O(Si)", "length_ang": 1.639, "bond_order": 0.69, "charge": -1.02, "hydrogen_bonds_accepted": 0, "angle_from_the_leaving_atom": 97}, {"atoms": "Si2–F9", "group": "F", "length_ang": 1.651, "bond_order": 0.57, "charge": -0.6, "hydrogen_bonds_accepted": 0, "angle_from_the_leaving_atom": 86}, {"atoms": "Si2–F10", "group": "F", "length_ang": 2.676, "bond_order": 0.08, "charge": -0.65, "hydrogen_bonds_accepted": 3, "angle_from_the_leaving_atom": 93}], "other_imaginary_modes_counted_as_real_per_cm": ["31i"]}, {"point": "intermediate 3", "what": "an adduct", "molecules": "Si₄H₁₄N₂O₂F₂ + 3 H₂O", "free_energy_at_25_C_kJ_per_mol": {"ωB97M-V": -82.2, "PBE0-D3(BJ)": -63.8, "r²SCAN-D4": -80.2, "LC-ωPBE-D3(BJ)": -75.2, "ωB97M-V in C-PCM": -74.8}, "energy_without_thermal_terms_by_ωB97M-V_kJ_per_mol": -176.4, "centre": "Si2", "centre's_charge": 1.85, "centre's_neighbours": [{"atoms": "Si2–N7", "group": "NH₂(Si), which leaves", "length_ang": 1.95, "bond_order": 0.45, "charge": -0.92, "hydrogen_bonds_accepted": 0}, {"atoms": "Si2–N1", "group": "NH₃", "length_ang": 1.931, "bond_order": 0.47, "charge": -0.75, "hydrogen_bonds_accepted": 0, "angle_from_the_leaving_atom": 178}, {"atoms": "Si2–O3", "group": "O(Si)", "length_ang": 1.712, "bond_order": 0.58, "charge": -1.03, "hydrogen_bonds_accepted": 0, "angle_from_the_leaving_atom": 90}, {"atoms": "Si2–O5", "group": "O(Si)", "length_ang": 1.749, "bond_order": 0.55, "charge": -1.0, "hydrogen_bonds_accepted": 1, "angle_from_the_leaving_atom": 90}, {"atoms": "Si2–F9", "group": "F", "length_ang": 1.718, "bond_order": 0.49, "charge": -0.62, "hydrogen_bonds_accepted": 0, "angle_from_the_leaving_atom": 90}, {"atoms": "Si2–F10", "group": "F", "length_ang": 1.717, "bond_order": 0.49, "charge": -0.64, "hydrogen_bonds_accepted": 0, "angle_from_the_leaving_atom": 89}]}, {"point": "saddle 4", "what": "Between the two ends of its descents, Si2–N7 breaks.", "unstable_mode_per_cm": "59i", "that_mode_mostly_changes": ["Si2–N7"], "free_energy_at_25_C_kJ_per_mol": {"ωB97M-V": -58.8, "PBE0-D3(BJ)": -40.9, "r²SCAN-D4": -54.2, "LC-ωPBE-D3(BJ)": -46.9, "ωB97M-V in C-PCM": -51.2}, "energy_without_thermal_terms_by_ωB97M-V_kJ_per_mol": -135.0, "note": "By ωB97M-V, with the thermal terms, it lies under a neighbouring minimum, and so is no barrier from that side.", "centre": "Si2", "centre's_charge": 1.93, "centre's_neighbours": [{"atoms": "Si2–N7", "group": "NH₂(Si), which leaves", "length_ang": 2.988, "bond_order": 0.07, "charge": -1.01, "hydrogen_bonds_accepted": 0}, {"atoms": "Si2–N1", "group": "NH₃", "length_ang": 1.915, "bond_order": 0.47, "charge": -0.77, "hydrogen_bonds_accepted": 0, "angle_from_the_leaving_atom": 83}, {"atoms": "Si2–O3", "group": "O(Si)", "length_ang": 1.675, "bond_order": 0.65, "charge": -1.02, "hydrogen_bonds_accepted": 0, "angle_from_the_leaving_atom": 78}, {"atoms": "Si2–O5", "group": "O(Si)", "length_ang": 1.658, "bond_order": 0.66, "charge": -1.02, "hydrogen_bonds_accepted": 0, "angle_from_the_leaving_atom": 173}, {"atoms": "Si2–F9", "group": "F", "length_ang": 1.658, "bond_order": 0.57, "charge": -0.61, "hydrogen_bonds_accepted": 0, "angle_from_the_leaving_atom": 70}, {"atoms": "Si2–F10", "group": "F", "length_ang": 1.687, "bond_order": 0.54, "charge": -0.62, "hydrogen_bonds_accepted": 0, "angle_from_the_leaving_atom": 84}]}, {"point": "the products' complex", "molecules": "Si₃H₁₀NO₃F + SiH₆N⁺ + F⁻ + 2 H₂O", "free_energy_at_25_C_kJ_per_mol": {"ωB97M-V": -58.3, "PBE0-D3(BJ)": -51.9, "r²SCAN-D4": -65.9, "LC-ωPBE-D3(BJ)": -54.6, "ωB97M-V in C-PCM": -53.6}, "energy_without_thermal_terms_by_ωB97M-V_kJ_per_mol": -148.0, "centre": "Si2", "centre's_charge": 1.88, "centre's_neighbours": [{"atoms": "Si2–N7", "group": "NH₃(Si), which leaves", "length_ang": 3.61, "bond_order": 0, "charge": -0.8, "hydrogen_bonds_accepted": 0}, {"atoms": "Si2–N1", "group": "NH₃", "length_ang": 1.967, "bond_order": 0.44, "charge": -0.77, "hydrogen_bonds_accepted": 0}, {"atoms": "Si2–O3", "group": "O(Si)", "length_ang": 1.672, "bond_order": 0.65, "charge": -1.02, "hydrogen_bonds_accepted": 1}, {"atoms": "Si2–O5", "group": "O(Si)", "length_ang": 1.658, "bond_order": 0.69, "charge": -1.02, "hydrogen_bonds_accepted": 0}, {"atoms": "Si2–F9", "group": "F", "length_ang": 1.722, "bond_order": 0.49, "charge": -0.61, "hydrogen_bonds_accepted": 0}, {"atoms": "Si2–O13", "group": "OH", "length_ang": 1.653, "bond_order": 0.74, "charge": -0.91, "hydrogen_bonds_accepted": 1}]}], "ways_into_side_wells": [{"from": "the reactants' complex", "to": "an adduct", "point": "saddle 5", "what": "Between the two ends of its descents, Si2–O13 forms.", "unstable_mode_per_cm": "92i", "that_mode_mostly_changes": ["Si2–O13"], "free_energy_at_25_C_kJ_per_mol": {"ωB97M-V": 25.6, "PBE0-D3(BJ)": 30.2, "r²SCAN-D4": 26.1, "LC-ωPBE-D3(BJ)": 26.4, "ωB97M-V in C-PCM": 26.6}, "energy_without_thermal_terms_by_ωB97M-V_kJ_per_mol": -45.4, "centre": "Si2", "centre's_charge": 1.83, "centre's_neighbours": [{"atoms": "Si2–N7", "group": "NH(Si), which leaves", "length_ang": 1.694, "bond_order": 0.84, "charge": -1.17, "hydrogen_bonds_accepted": 0}, {"atoms": "Si2–N1", "group": "NH₃", "length_ang": 1.83, "bond_order": 0.57, "charge": -0.8, "hydrogen_bonds_accepted": 0, "angle_from_the_leaving_atom": 119}, {"atoms": "Si2–O3", "group": "O(Si)", "length_ang": 1.626, "bond_order": 0.74, "charge": -1.0, "hydrogen_bonds_accepted": 0, "angle_from_the_leaving_atom": 125}, {"atoms": "Si2–O5", "group": "O(Si)", "length_ang": 1.666, "bond_order": 0.65, "charge": -1.02, "hydrogen_bonds_accepted": 0, "angle_from_the_leaving_atom": 98}, {"atoms": "Si2–O13", "group": "OH₂", "length_ang": 2.307, "bond_order": 0.21, "charge": -0.75, "hydrogen_bonds_accepted": 0, "angle_from_the_leaving_atom": 82}]}, {"from": "an adduct", "to": "an adduct", "point": "saddle 6", "what": "Between the two ends of its descents, H28 moves from F10 to F9 and H33 moves from O13 to O12.", "unstable_mode_per_cm": "502i", "that_mode_mostly_changes": ["O12–H33", "O13–H33"], "free_energy_at_25_C_kJ_per_mol": {"ωB97M-V": 17.1, "PBE0-D3(BJ)": 15.2, "r²SCAN-D4": 4.1, "LC-ωPBE-D3(BJ)": 12.4, "ωB97M-V in C-PCM": 23.6}, "energy_without_thermal_terms_by_ωB97M-V_kJ_per_mol": -58.9, "centre": "Si2", "centre's_charge": 1.81, "centre's_neighbours": [{"atoms": "Si2–N7", "group": "NH(Si), which leaves", "length_ang": 1.72, "bond_order": 0.8, "charge": -1.17, "hydrogen_bonds_accepted": 0}, {"atoms": "Si2–N1", "group": "NH₃", "length_ang": 2.012, "bond_order": 0.42, "charge": -0.76, "hydrogen_bonds_accepted": 0, "angle_from_the_leaving_atom": 89}, {"atoms": "Si2–O3", "group": "O(Si)", "length_ang": 1.718, "bond_order": 0.57, "charge": -1.01, "hydrogen_bonds_accepted": 0, "angle_from_the_leaving_atom": 93}, {"atoms": "Si2–O5", "group": "O(Si)", "length_ang": 1.666, "bond_order": 0.68, "charge": -1.02, "hydrogen_bonds_accepted": 0, "angle_from_the_leaving_atom": 124}, {"atoms": "Si2–O13", "group": "OH₂", "length_ang": 1.726, "bond_order": 0.58, "charge": -0.78, "hydrogen_bonds_accepted": 0, "angle_from_the_leaving_atom": 121}], "other_changing_bonds": [{"atoms": "F9–H28", "length_ang": 1.178, "bond_order": 0.38}, {"atoms": "F10–H28", "length_ang": 1.109, "bond_order": 0.44}, {"atoms": "O12–H33", "length_ang": 1.226, "bond_order": 0.4}, {"atoms": "O13–H33", "length_ang": 1.186, "bond_order": 0.43}]}, {"from": "an adduct", "to": "an adduct", "point": "saddle 7", "what": "Between the two ends of its descents, H27 moves from O11 to N7.", "unstable_mode_per_cm": "184i", "that_mode_mostly_changes": ["N7–H27", "O11–H27"], "free_energy_at_25_C_kJ_per_mol": {"ωB97M-V": 21.2, "PBE0-D3(BJ)": 18.8, "r²SCAN-D4": 11.5, "LC-ωPBE-D3(BJ)": 17.7, "ωB97M-V in C-PCM": 29.8}, "energy_without_thermal_terms_by_ωB97M-V_kJ_per_mol": -55.5, "centre": "Si2", "centre's_charge": 1.81, "centre's_neighbours": [{"atoms": "Si2–N7", "group": "NH(Si), which leaves", "length_ang": 1.778, "bond_order": 0.66, "charge": -1.12, "hydrogen_bonds_accepted": 1}, {"atoms": "Si2–N1", "group": "NH₃", "length_ang": 2.013, "bond_order": 0.42, "charge": -0.76, "hydrogen_bonds_accepted": 0, "angle_from_the_leaving_atom": 88}, {"atoms": "Si2–O3", "group": "O(Si)", "length_ang": 1.726, "bond_order": 0.56, "charge": -1.02, "hydrogen_bonds_accepted": 0, "angle_from_the_leaving_atom": 92}, {"atoms": "Si2–O5", "group": "O(Si)", "length_ang": 1.665, "bond_order": 0.68, "charge": -1.02, "hydrogen_bonds_accepted": 0, "angle_from_the_leaving_atom": 119}, {"atoms": "Si2–O13", "group": "OH", "length_ang": 1.672, "bond_order": 0.72, "charge": -0.89, "hydrogen_bonds_accepted": 0, "angle_from_the_leaving_atom": 120}], "other_changing_bonds": [{"atoms": "N7–H27", "length_ang": 1.483, "bond_order": 0.27}, {"atoms": "O11–H27", "length_ang": 1.097, "bond_order": 0.56}]}, {"from": "intermediate 2", "to": "an adduct", "point": "saddle 8", "what": "Between the two ends of its descents, Si2–O13 forms.", "unstable_mode_per_cm": "61i", "that_mode_mostly_changes": ["Si2–O13"], "free_energy_at_25_C_kJ_per_mol": {"ωB97M-V": -9.3, "PBE0-D3(BJ)": -0.5, "r²SCAN-D4": -12.8, "LC-ωPBE-D3(BJ)": -7.6, "ωB97M-V in C-PCM": -2.9}, "energy_without_thermal_terms_by_ωB97M-V_kJ_per_mol": -95.1, "centre": "Si2", "centre's_charge": 1.88, "centre's_neighbours": [{"atoms": "Si2–N7", "group": "NH₂(Si), which leaves", "length_ang": 1.898, "bond_order": 0.51, "charge": -0.95, "hydrogen_bonds_accepted": 0}, {"atoms": "Si2–N1", "group": "NH₃", "length_ang": 1.928, "bond_order": 0.47, "charge": -0.75, "hydrogen_bonds_accepted": 0, "angle_from_the_leaving_atom": 166}, {"atoms": "Si2–O3", "group": "O(Si)", "length_ang": 1.648, "bond_order": 0.69, "charge": -1.01, "hydrogen_bonds_accepted": 0, "angle_from_the_leaving_atom": 90}, {"atoms": "Si2–O5", "group": "O(Si)", "length_ang": 1.641, "bond_order": 0.69, "charge": -1.02, "hydrogen_bonds_accepted": 0, "angle_from_the_leaving_atom": 98}, {"atoms": "Si2–F9", "group": "F", "length_ang": 1.656, "bond_order": 0.56, "charge": -0.59, "hydrogen_bonds_accepted": 0, "angle_from_the_leaving_atom": 87}, {"atoms": "Si2–O13", "group": "OH₂", "length_ang": 2.923, "bond_order": 0.06, "charge": -0.81, "hydrogen_bonds_accepted": 0, "angle_from_the_leaving_atom": 87}]}], "net_reaction": {"about": "That bond's reaction with the neutral reagent, between separate molecules in the continuum with no explicit water, each at 1 mol/L but for water, which is pure. Against eight measured equilibria, ωB97M-V's net reactions are 28 kJ/mol (109%) too favourable for the four in which HF replaces a borate's OH, and 6 (47%) off on average for the rest. Against the NBS tables (Wagman et al., J. Phys. Chem. Ref. Data 11, Suppl. 2, 1982), ωB97M-V in SMD hydrates a lone HF 14 kJ/mol (43%) too weakly, and a water 4 kJ/mol (16%) too strongly, which by itself makes the side with HF too high.", "smiles": "F + N[Si](N[SiH3])(O[SiH3])O[SiH3] >> N[SiH3] + N[Si](F)(O[SiH3])O[SiH3]", "free_energy_at_25_C_kJ_per_mol": {"ωB97M-V": -71.6, "PBE0-D3(BJ)": -66.9, "r²SCAN-D4": -76.5, "LC-ωPBE-D3(BJ)": -64.8, "CCSD(T)": -72.2, "ωB97M-V in C-PCM": -73.5}, "energy_without_thermal_terms_by_ωB97M-V_kJ_per_mol": -61.8}, "other_saddles_or_held_points": {"about": "These are the structures' own B3LYP-D4 energies, with no thermal terms, above the reactants' complex. None is on the paths above.", "list": [{"between": ["an adduct", "an adduct"], "is_a_saddle": true, "energy_kJ_per_mol": -20.0, "changing_bonds_ang": ["F–H 1.31", "O–H 1.08", "O–H 1.24", "O–H 1.17"]}, {"between": ["the products' complex", "an adduct"], "is_a_saddle": true, "energy_kJ_per_mol": -7.4, "changing_bonds_ang": ["Si–N 2.68", "F–H 1.04", "O–H 1.34"]}, {"between": ["intermediate 2", "an adduct"], "is_a_saddle": true, "energy_kJ_per_mol": 13.6, "changing_bonds_ang": ["Si–O 2.86"]}, {"between": ["an adduct", "an adduct"], "is_a_saddle": true, "energy_kJ_per_mol": 17.4, "changing_bonds_ang": ["Si–F 2.58"]}]}, "starts_in_the_search": 9522, "doubts": ["Some of these results are doubtful; see the notes after them."], "series": ["Si–NHSiH₃, with NH₂ or OSiH₃ on the centre, in which what changes is the number of OSiH₃ groups on the centre", "Si(OSiH₃)₂(NH₂)–NHSiH₃ with each etchant"], "structures_ang": {"the separate cluster": ["N -2.306 1.366 0.286", "Si -0.895 0.457 0.051", "N -1.250 -1.200 -0.150", "Si -0.404 -2.537 0.558", "O 0.185 0.458 1.293", "Si 1.678 0.960 1.764", "O -0.136 1.143 -1.232", "Si 0.898 0.785 -2.461", "H -2.970 1.105 1.011", "H -2.308 2.371 0.128", "H -2.029 -1.437 -0.765", "H -0.885 -3.776 -0.101", "H -0.645 -2.656 2.021", "H 1.062 -2.414 0.361", "H 2.256 -0.073 2.655", "H 2.553 1.147 0.580", "H 1.569 2.243 2.499", "H 1.756 1.967 -2.706", "H 1.743 -0.380 -2.103", "H 0.127 0.470 -3.688"], "the reactants' complex": ["N -0.152 0.155 1.690", "Si 0.624 -0.571 0.227", "O 0.492 -2.166 0.407", "Si -0.300 -3.580 0.076", "O -0.297 0.010 -0.961", "Si -0.394 0.669 -2.475", "N 2.249 -0.145 0.152", "Si 3.655 -1.153 0.316", "F -1.857 3.039 -0.364", "F -0.103 2.811 1.113", "O 2.251 2.812 -0.177", "O -2.832 -0.635 1.684", "O -3.707 1.062 -0.271", "H -1.160 -0.144 1.769", "H -0.145 1.201 1.615", "H 0.466 -4.676 0.705", "H -0.370 -3.771 -1.391", "H -1.668 -3.514 0.643", "H -1.825 0.845 -2.799", "H 0.234 -0.258 -3.446", "H 0.314 1.969 -2.501", "H 2.426 0.862 0.004", "H 4.840 -0.265 0.257", "H 3.648 -1.887 1.606", "H 3.741 -2.159 -0.772", "H -3.699 0.651 -1.148", "H -1.047 2.938 0.315", "H 2.043 2.957 -1.113", "H -3.185 -0.070 0.949", "H 0.319 -0.101 2.566", "H -2.906 -1.547 1.362", "H 1.381 2.880 0.283", "H -3.034 1.779 -0.324"], "saddle 1": ["N -0.769 -0.512 0.906", "Si 0.581 -0.678 -0.309", "O 1.086 -2.199 0.128", "Si 1.234 -3.690 -0.547", "O -0.012 -0.940 -1.801", "Si -0.606 -0.143 -3.119", "N 2.003 0.190 0.005", "Si 3.481 -0.487 0.617", "F -0.461 3.139 0.683", "F -0.178 1.378 -0.760", "O -0.107 1.476 2.853", "O -3.296 0.351 -0.032", "O -3.192 2.914 0.973", "H -1.677 -0.188 0.493", "H -0.525 0.174 1.657", "H 1.939 -4.554 0.428", "H 2.018 -3.622 -1.805", "H -0.103 -4.264 -0.839", "H -1.951 0.414 -2.848", "H -0.721 -1.163 -4.189", "H 0.317 0.923 -3.568", "H 1.995 1.193 -0.162", "H 4.459 0.626 0.691", "H 3.320 -1.069 1.973", "H 4.027 -1.546 -0.268", "H -3.427 2.939 1.913", "H -0.318 2.320 -0.006", "H -0.150 2.209 2.204", "H -3.315 1.281 0.305", "H -0.951 -1.407 1.374", "H -3.305 0.437 -0.998", "H 0.829 1.416 3.097", "H -2.226 3.082 0.949"], "intermediate 1": ["N 0.328 0.515 1.989", "Si -0.383 -0.749 0.675", "O -1.170 0.532 -0.060", "Si -2.323 0.508 -1.257", "O -1.183 -1.491 1.925", "Si -2.136 -2.827 2.071", "N 1.228 -1.205 0.207", "Si 1.613 -2.589 -0.786", "F -1.030 -1.858 -0.488", "F 2.324 2.479 0.756", "O 0.492 2.530 -2.586", "O -0.290 3.260 -0.023", "O 2.299 1.107 -1.194", "H 0.820 0.033 2.748", "H -0.433 1.040 2.430", "H -1.771 0.024 -2.542", "H -3.482 -0.322 -0.856", "H -2.766 1.913 -1.418", "H -3.386 -2.683 1.287", "H -2.478 -2.959 3.507", "H -1.417 -4.048 1.630", "H 1.983 -0.947 0.844", "H 1.028 -3.860 -0.292", "H 1.192 -2.383 -2.191", "H 3.093 -2.721 -0.753", "H 1.856 0.283 -0.877", "H 0.983 1.209 1.604", "H 0.164 2.963 -1.762", "H 0.873 3.243 -3.121", "H 0.608 3.208 0.354", "H -0.644 2.356 0.103", "H 2.352 1.880 -0.115", "H 1.654 1.559 -1.807"], "saddle 2": ["N -0.369 1.033 1.346", "Si -1.067 -0.217 0.028", "O -1.679 1.092 -0.776", "Si -2.435 1.339 -2.221", "O -1.915 -0.952 1.240", "Si -2.969 -2.217 1.351", "N 0.598 -0.746 -0.344", "Si 0.899 -2.284 -1.181", "F -1.677 -1.307 -1.164", "F 1.457 2.834 0.061", "O 3.225 2.017 1.800", "O 2.257 -0.530 2.040", "O 1.680 1.135 -1.631", "H 0.146 0.573 2.104", "H -1.143 1.541 1.784", "H -1.588 0.868 -3.344", "H -3.747 0.650 -2.265", "H -2.648 2.800 -2.351", "H -4.173 -1.978 0.519", "H -3.371 -2.316 2.774", "H -2.324 -3.485 0.936", "H 1.218 -0.686 0.490", "H 0.149 -3.403 -0.573", "H 0.576 -2.145 -2.616", "H 2.352 -2.540 -1.030", "H 1.149 0.224 -1.076", "H 0.262 1.745 0.934", "H 4.103 2.084 1.397", "H 2.595 2.380 1.120", "H 2.692 0.357 1.969", "H 2.982 -1.172 2.045", "H 1.595 1.943 -0.942", "H 1.168 1.361 -2.424"], "intermediate 2": ["N -0.295 1.084 1.303", "Si -1.076 -0.144 0.048", "O -1.659 1.153 -0.780", "Si -2.428 1.403 -2.222", "O -1.852 -0.884 1.293", "Si -2.917 -2.138 1.473", "N 0.609 -0.742 -0.381", "Si 0.803 -2.330 -1.238", "F -1.713 -1.248 -1.105", "F 1.530 2.778 0.181", "O 3.441 1.682 1.506", "O 2.220 -0.701 1.919", "O 1.754 1.291 -1.881", "H 0.193 0.615 2.072", "H -1.040 1.640 1.734", "H -1.610 0.882 -3.343", "H -3.760 0.752 -2.229", "H -2.594 2.867 -2.369", "H -4.153 -1.888 0.694", "H -3.247 -2.212 2.915", "H -2.302 -3.413 1.040", "H 1.229 -0.750 0.471", "H 0.041 -3.356 -0.506", "H 0.378 -2.169 -2.638", "H 2.253 -2.615 -1.167", "H 1.049 0.006 -0.996", "H 0.378 1.764 0.873", "H 2.717 2.165 1.005", "H 3.594 2.204 2.307", "H 2.882 -1.408 1.914", "H 2.734 0.145 1.820", "H 1.679 1.962 -1.136", "H 1.162 1.606 -2.580"], "saddle 3": ["N 0.655 -2.065 -0.386", "Si 0.238 -0.597 0.766", "O -1.123 -0.253 -0.111", "Si -1.746 0.186 -1.567", "O -0.218 -1.485 2.067", "Si -1.411 -2.367 2.767", "N 0.091 1.131 1.607", "Si -1.570 1.707 2.023", "F 1.868 -0.416 0.948", "F 1.120 0.451 -1.533", "O 1.197 2.797 -0.449", "O 1.176 0.712 -4.155", "O 3.688 -0.179 -1.432", "H 1.386 -2.674 -0.004", "H -0.154 -2.657 -0.600", "H -1.453 1.597 -1.896", "H -3.217 0.034 -1.436", "H -1.279 -0.710 -2.650", "H -0.971 -3.780 2.870", "H -2.653 -2.297 1.959", "H -1.671 -1.834 4.125", "H 1.119 0.598 -3.172", "H -2.362 0.571 2.527", "H -1.410 2.732 3.078", "H -2.156 2.302 0.809", "H 0.698 1.138 2.437", "H 1.006 -1.689 -1.275", "H 0.499 3.347 -0.834", "H 0.522 1.831 0.959", "H 1.181 1.950 -0.975", "H 0.386 0.271 -4.500", "H 3.834 -0.419 -0.506", "H 2.730 0.068 -1.461"], "intermediate 3": ["N 1.122 2.150 -0.111", "Si 1.031 0.246 0.195", "O -0.017 0.041 -1.143", "Si 0.051 0.111 -2.764", "O -0.317 0.486 1.283", "Si -0.354 0.786 2.896", "N 0.976 -1.671 0.550", "Si 2.161 -2.739 -0.279", "F 2.409 0.026 -0.808", "F 2.113 0.419 1.517", "O -1.810 -2.374 -0.187", "O -2.699 0.345 0.069", "O -1.711 2.913 -0.778", "H 1.458 2.666 0.707", "H 1.746 2.393 -0.885", "H -1.337 0.162 -3.291", "H 0.722 -1.074 -3.360", "H 0.769 1.327 -3.237", "H 0.238 -0.325 3.685", "H 0.343 2.049 3.249", "H -1.783 0.919 3.277", "H -3.372 0.455 0.757", "H 1.976 -2.618 -1.735", "H 3.519 -2.375 0.163", "H 1.854 -4.125 0.150", "H -2.293 -2.929 0.444", "H -2.242 -1.494 -0.130", "H -1.824 3.044 -1.731", "H -2.158 2.061 -0.587", "H -1.825 0.394 0.542", "H 0.008 -1.975 0.323", "H 0.183 2.516 -0.345", "H 1.061 -1.808 1.564"], "saddle 4": ["N 0.143 1.464 0.987", "Si 0.556 -0.325 1.530", "O -0.266 -0.836 0.163", "Si -0.705 -2.301 -0.430", "O -0.511 -0.315 2.799", "Si -1.966 -0.917 3.241", "N 2.672 -0.084 -0.565", "Si 2.563 -0.899 -2.084", "F 1.937 0.324 2.181", "F 1.216 -1.860 1.764", "O -2.599 1.335 -0.162", "O -1.065 1.314 -2.497", "O 1.279 2.447 -1.604", "H -0.848 1.535 0.714", "H 0.681 1.794 0.168", "H -1.455 -3.079 0.591", "H -1.592 -2.057 -1.593", "H 0.459 -3.103 -0.875", "H -2.441 -0.160 4.424", "H -2.952 -0.773 2.139", "H -1.858 -2.355 3.596", "H -3.334 1.967 -0.146", "H 1.175 -0.810 -2.604", "H 3.456 -0.358 -3.150", "H 2.924 -2.320 -1.863", "H 3.445 -0.341 0.047", "H -2.978 0.499 0.153", "H 1.196 3.408 -1.683", "H -1.638 1.260 -1.698", "H -0.830 0.395 -2.697", "H 0.440 2.085 -1.983", "H 0.310 2.136 1.741", "H 2.588 0.932 -0.603"], "the products' complex": ["N 2.059 0.769 -1.461", "Si 1.180 0.111 0.170", "O 0.213 1.475 0.137", "Si -0.286 2.540 1.299", "O 2.655 0.221 0.920", "Si 3.223 -0.133 2.428", "N -1.946 -1.693 0.104", "Si -2.307 -1.740 1.891", "F 0.431 -0.463 1.611", "F 0.633 -0.997 -3.129", "O -2.318 0.746 -1.219", "O -1.719 -0.198 -3.698", "O 0.677 -1.242 -0.635", "H 2.975 0.328 -1.594", "H 2.219 1.779 -1.431", "H -0.475 3.856 0.644", "H -1.573 2.103 1.889", "H 0.737 2.654 2.365", "H 2.550 0.685 3.465", "H 3.045 -1.571 2.743", "H 4.670 0.186 2.424", "H -2.366 -2.480 -0.407", "H -2.253 -0.356 2.384", "H -3.673 -2.293 1.985", "H -1.320 -2.638 2.514", "H -1.645 0.478 -4.388", "H -0.914 -1.696 -0.115", "H -2.281 -0.807 -0.363", "H -0.776 -0.509 -3.522", "H 1.510 0.545 -2.305", "H -2.137 0.460 -2.152", "H -1.464 1.095 -0.903", "H 0.677 -1.215 -1.650"], "saddle 5": ["N 0.606 1.435 0.577", "Si -0.447 -0.062 0.563", "O 0.095 -1.124 1.668", "Si 0.904 -2.547 1.868", "O -1.734 0.630 1.363", "Si -2.556 0.427 2.772", "N -1.246 -0.485 -0.871", "Si -2.919 -0.148 -1.205", "F 0.019 1.748 -3.635", "F 0.221 2.883 -1.665", "O 1.281 -0.553 -3.275", "O 3.380 0.468 0.736", "O 1.378 -0.854 -0.605", "H 1.616 1.242 0.696", "H 0.323 2.062 1.339", "H 0.520 -3.068 3.201", "H 0.514 -3.524 0.825", "H 2.367 -2.323 1.835", "H -3.745 1.309 2.728", "H -2.991 -0.982 2.931", "H -1.704 0.804 3.928", "H -0.741 -0.961 -1.614", "H -3.215 1.306 -1.218", "H -3.836 -0.794 -0.234", "H -3.192 -0.701 -2.555", "H 0.112 2.312 -2.663", "H 2.142 -0.503 -3.716", "H 0.835 0.310 -3.465", "H 1.407 -0.716 -1.591", "H 0.495 1.987 -0.314", "H 3.734 0.041 1.532", "H 4.138 0.909 0.321", "H 2.236 -0.527 -0.256"], "saddle 6": ["N -0.254 2.114 -1.086", "Si 0.582 0.368 -0.540", "O 1.252 -1.131 -0.033", "Si 1.144 -2.743 0.163", "O 0.732 1.088 0.956", "Si 1.362 0.569 2.386", "N 1.721 0.560 -1.813", "Si 2.999 -0.543 -2.197", "F -3.010 0.890 -1.650", "F -3.114 2.249 0.184", "O -2.829 0.588 2.276", "O -1.944 -1.521 1.043", "O -0.959 -0.358 -0.822", "H 0.433 2.868 -0.996", "H -1.041 2.369 -0.479", "H 0.127 -3.339 -0.743", "H 0.785 -3.083 1.563", "H 2.462 -3.360 -0.136", "H 0.605 -0.584 2.930", "H 2.792 0.199 2.254", "H 1.248 1.703 3.335", "H 1.683 1.389 -2.403", "H 3.980 -0.724 -1.098", "H 2.509 -1.888 -2.591", "H 3.718 0.037 -3.362", "H -1.728 0.145 -1.234", "H -2.169 0.951 2.888", "H -3.112 1.601 -0.716", "H -2.689 -2.083 0.774", "H -0.600 2.146 -2.051", "H -2.325 -0.749 1.583", "H -2.917 1.257 1.555", "H -1.442 -0.986 0.061"], "saddle 7": ["N -1.050 1.219 -1.185", "Si -0.237 -0.556 -0.694", "O 0.478 -2.067 -0.262", "Si -0.024 -3.550 0.196", "O 0.488 -0.497 -2.192", "Si 1.509 -1.546 -2.954", "N 0.545 0.263 0.677", "Si 1.930 -0.484 1.471", "F -1.313 4.277 1.083", "F -2.594 2.326 1.154", "O -1.330 0.653 2.399", "O 0.999 3.164 0.048", "O -1.781 -1.174 -0.521", "H -0.327 1.924 -1.358", "H -1.673 1.610 -0.464", "H 1.180 -4.384 0.439", "H -0.845 -4.208 -0.853", "H -0.819 -3.503 1.452", "H 1.779 -0.968 -4.293", "H 2.793 -1.686 -2.228", "H 0.893 -2.883 -3.131", "H 0.717 1.270 0.524", "H 1.504 -1.604 2.339", "H 2.986 -0.930 0.535", "H 2.506 0.577 2.339", "H -1.898 3.432 1.122", "H -0.523 0.421 1.693", "H -1.935 1.359 1.914", "H 1.791 3.509 0.488", "H -1.595 1.146 -2.049", "H 0.251 3.650 0.452", "H -1.858 -0.152 2.544", "H -2.545 -0.606 -0.685"], "saddle 8": ["N 0.714 2.252 1.817", "Si -0.175 1.117 0.537", "O 1.234 0.302 0.280", "Si 2.518 -0.590 0.759", "O -0.332 2.284 -0.607", "Si 0.310 2.772 -2.038", "N -1.144 -0.260 -0.340", "Si -2.875 -0.016 -0.753", "F -1.493 1.283 1.526", "F -0.962 -2.448 1.200", "O 0.338 -1.517 -2.514", "O 0.264 -3.613 -0.750", "O 0.110 -0.712 2.798", "H 0.916 1.745 2.686", "H 0.147 3.066 2.075", "H 3.509 -0.559 -0.344", "H 2.135 -1.994 1.023", "H 3.136 -0.007 1.976", "H -0.410 3.994 -2.463", "H 1.754 3.073 -1.878", "H 0.144 1.712 -3.062", "H -0.607 -0.544 -1.184", "H -3.077 1.373 -1.208", "H -3.198 -0.967 -1.839", "H -3.678 -0.313 0.449", "H -0.302 -4.333 -1.063", "H -1.089 -1.123 0.272", "H 1.255 -1.212 -2.580", "H -0.593 -0.404 3.388", "H 1.609 2.608 1.466", "H -0.222 -3.210 0.028", "H 0.372 -2.313 -1.925", "H -0.307 -1.447 2.270"]}, "notes_on_the_results": {"doubts": ["The highest point of the climb is the products' complex, and no saddle, so the barrier is only a rough one."]}, "run_times": ["search by a learned potential (OrbMol-v2) plus a model of solvation (33 atoms): 939 s on 32 vCPUs (AMD EPYC).", "convergence of saddles, with the descents to their ends, by B3LYP-D4 in C-PCM water, in PySCF, 12 runs (33 atoms): 514 to 1,598 s each on 16 vCPUs (AMD EPYC, Intel Xeon).", "relaxation of the lowest candidates by B3LYP-D4 in C-PCM water, in PySCF, 6 runs (33 atoms): 582 to 756 s each on 16 vCPUs (AMD EPYC, Intel Xeon).", "vibrations by B3LYP-D4 in C-PCM water, in PySCF, 13 runs (33 atoms): 897 to 1,844 s each on 32 vCPUs (AMD EPYC, Intel Xeon).", "def2-TZVPD single points in PySCF, in four functionals in SMD water, and in ωB97M-V also in C-PCM and a vacuum, 15 runs (33 atoms): 859 to 1,177 s each on 8 vCPUs (AMD EPYC, Intel Xeon).", "search by a learned potential (OrbMol-v2) plus a model of solvation, 4 runs (13 to 20 atoms): 150 to 245 s each on 16 vCPUs (AMD EPYC).", "relaxation of the lowest candidates by B3LYP-D4 in C-PCM water, in PySCF (20 atoms): 224 s on 8 vCPUs (Intel Xeon).", "vibrations by B3LYP-D4 in C-PCM water, in PySCF, 2 runs (15 to 20 atoms): 123 to 406 s each on 16 vCPUs (AMD EPYC).", "relaxation of the lowest candidates by B3LYP-D4 in C-PCM water, in PySCF, 5 runs (2 to 15 atoms): 12 to 225 s each on 4 vCPUs (AMD EPYC).", "vibrations by B3LYP-D4 in C-PCM water, in PySCF, 4 runs (2 to 13 atoms): 7 to 180 s each on 4 vCPUs (AMD EPYC).", "def2-TZVPD single points in PySCF, in four functionals in SMD water, and in ωB97M-V also in C-PCM and a vacuum, 6 runs (2 to 20 atoms): 11 to 316 s each on 4 vCPUs (AMD EPYC).", "search by a learned potential (OrbMol-v2) plus a model of solvation, 2 runs (2 to 7 atoms): 11 to 22 s each on 4 vCPUs (AMD EPYC)."]}